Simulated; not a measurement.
{"formula": "Na2TlInO4", "space_group": "P2/m", "property": "band gap", "method": {"name": "HSE06, without phonons or spin–orbit coupling, but for the values that name the coupling", "program": "dft", "known_error": "In our tests on 31 oxides and halides of Zn, Cd, Ga, In, Ge, Sn or Sb, HSE06's gap was nearly always narrower than the measured one, by 0.55 eV on average."}, "notes": ["The change that spin–orbit coupling makes to the gap is from HSE06 made self-consistent with it.", "Coordinates of k are in the reciprocal axes of the conventional cell."], "values": {"band_gap_eV": 2.41, "gap_type": "indirect, but nearly direct", "valence_top_at": "zone-boundary point k = (0, 0, 0.5)", "conduction_bottom_at": "Γ", "least_direct_gap_eV": 2.44, "least_direct_gap_at": "Γ", "band_gap_with_spin_orbit_eV": 2.39, "least_direct_gap_with_spin_orbit_eV": 2.42}, "structure": {"cell": {"a": 5.732, "b": 3.299, "c": 5.782, "beta": 109.29}, "sites": [["Na", "1a", 0, 0, 0], ["Na", "1e", 0.5, 0.5, 0], ["Tl", "1f", 0, 0.5, 0.5], ["In", "1g", 0.5, 0, 0.5], ["O", "2m", 0.252, 0, 0.722], ["O", "2n", 0.2709, 0.5, 0.2824]], "relaxed_in": "r²SCAN", "starting_structure": "a calculated one from the Alexandria database"}, "ground_state": {"method": "r²SCAN", "program": "dft", "energy_above_hull_meV_per_atom": 6, "band_gap_eV": 1.57, "band_gap_with_spin_orbit_eV": 1.54, "magnetic_order": "none"}, "run_times": {"this_property": ["HSE06 single point with band energies, 2 runs (8 atoms, bands at 1 k-point): 8 s (45 k-points) and 16 s (96 k-points) on 16 vCPUs (Intel Xeon).", "HSE06+SOC single point with band energies (8 atoms, 45 k-points, bands at 1 k-point): 29 s on 16 vCPUs (Intel Xeon).", "Together these used 14 vCPU-minutes."]}}